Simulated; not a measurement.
{"formula": "C18H28CuN6O10", "space_group": "P-1", "property": "magnetic ground state among collinear orders", "method": {"name": "r²SCAN+rVV10", "program": "dft", "known_error": "On insulators without a U in our tests, it told rightly whether a magnet has a net moment or is an antiferromagnet in 124 of 135, missed measured ordered moments by 0.4 μB on average, and gave an order to 9 of 22 that really have none. Its competing phases and elements may have used any of our builds. Put on one zero, their energies agreed within 0.13 meV per atom in nine of ten, but about one magnetic run in fifty ended in another state."}, "notes": ["The moments are spins alone, and a site's is that within a sphere whose radius is about 0.4 of its atom's shortest bond.", "A label such as N2 counts that element's sites, in the structure's order.", "Without a U, the gap in r²SCAN+rVV10 of a compound with moments on an open d shell can be several times too narrow."], "caution": "Some of these results are doubtful; see the notes after them.", "structure": {"cell": {"a": 6.043, "b": 6.921, "c": 15.521, "alpha": 99.83, "beta": 97.65, "gamma": 116.42}, "sites": [["N", "2i", 0.014, 0.2243, 0.4335], ["N", "2i", 0.2292, 0.2212, 0.1172], ["N", "2i", 0.2427, 0.1408, 0.9252], ["H", "2i", 0.2022, 0.7002, 0.0702], ["H", "2i", 0.2047, 1.0084, 0.2004], ["H", "2i", 0.2067, 0.2543, 0.2554], ["H", "2i", 0.1951, 0.657, 0.9661], ["H", "2i", 0.2194, 0.8669, 0.8359], ["H", "2i", 0.2327, 0.0785, 0.7845], ["H", "2i", 0.2199, 0.3667, 0.1218], ["H", "2i", 0.252, 0.2896, 0.9205], ["H", "2i", 0.3923, 0.747, 0.3376], ["H", "2i", 0.3848, 0.8145, 0.5017], ["H", "2i", 0.407, 0.3805, 0.5721], ["H", "2i", 0.4171, 0.2659, 0.1237], ["H", "2i", 0.4004, 0.457, 0.7351], ["H", "2i", 0.4219, 0.1696, 0.9526], ["Cu", "1a", 0, 0, 0], ["C", "2i", 0.0103, 0.2747, 0.5286], ["C", "2i", 0.004, 0.3632, 0.7077], ["C", "2i", -0.0006, 0.4162, 0.8056], ["C", "2i", 0.1354, 0.1268, 0.1916], ["C", "2i", 0.1529, -0.0103, 0.8339], ["C", "2i", 0.2186, 0.7167, 0.3586], ["C", "2i", 0.2167, 0.7581, 0.4489], ["C", "2i", 0.234, 0.352, 0.593], ["C", "2i", 0.2296, 0.3969, 0.683], ["O", "2i", 0.179, 0.8285, 0.6229], ["O", "2i", 0.213, 0.6349, 0.176], ["O", "2i", 0.2108, 0.2362, 0.4152], ["O", "2i", 0.2096, 0.5095, 0.8631], ["O", "2i", 0.2259, 0.7715, 0.0201]], "relaxed_in": "r²SCAN+rVV10", "starting_structure": "a measured one from the Crystallography Open Database"}, "values": {"magnetic_order": "ferromagnetic", "kind_of_order_is_decided_in_this_method": false, "net_moment_μB_per_formula_unit": 1.0, "magnetisation_T": 0.021, "site_moments_μB": {"N2": 0.03, "N3": 0.03, "Cu": 0.64}}, "ground_state": {"method": "r²SCAN+rVV10", "program": "dft", "energy_above_hull_meV_per_atom": 254}, "notes_on_the_results": {"notes": ["The lowest orders that were compared lie within 1 meV per magnetic atom of each other, so in this method the crystal would order only below about 10 K, if at all, unless other pairs of spins couple more strongly.", "The magnetic order is undecided, since the lowest states are too close to rank with confidence. One of them has opposed spins and no net moment, and the values are for another.", "This is the lowest state found from 13 collinear starts. With the full k-points, and relaxed only where that promised a gain, the best other state, in which the share of Cu–Cu pairs that are opposed is none at 6.04 Å, all at 6.87 Å and all at 15.05 Å, lies within 0.1 meV per Cu of it."]}}